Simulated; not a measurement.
{"formula": "KHgCo2Cl8", "space_group": "P-1", "property": "electric field gradients and quadrupole couplings", "method": {"name": "r²SCAN+U+rVV10 (U = 2.3 eV on Co)", "program": "dft", "known_error": "These runs use the DFT code's usual PAW data, as the ground state did."}, "notes": ["The gradients are for atoms at rest. Vzz is the tensor's principal value of largest size. A coupling is the size of eQVzz/h, for the isotope's tabulated quadrupole moment Q (Stone, IAEA, INDC(NDS)-0833, 2021). A site's number counts its element's sites in the structure's order.", "Spin–orbit coupling is left out, which can move the gradients at and beside Hg. In our tests it moved some heavy elements' by next to nothing, and Bi's in Bi₂Se₃ by over half.", "We haven't compared a gradient at Hg with measurement, so the known error doesn't cover it.", "The gradients are those of the magnetic state, whose order, uneven filling of the orbitals or slight distortion can give a site a gradient or an asymmetry that the structure's symmetry forbids. Where it makes a site's atoms differ, the largest is given. An NQR line leaves out the hyperfine field of that order, which would split it.", "The remaining notes are on the crystal's structure and ground state.", "In our tests on five chlorides and bromides, the gap in r²SCAN with a U was up to 1.5 eV too narrow.", "r²SCAN+U+rVV10 can choose the wrong magnetic order, or give one to a crystal that really has none."], "caution": "Some of these results are doubtful; see the notes after them.", "structure": {"cell": {"a": 6.222, "b": 6.32, "c": 9.405, "alpha": 71.59, "beta": 73.33, "gamma": 60.81}, "sites": [["K", "1a", 0, 0, 0], ["Hg", "1h", 0.5, 0.5, 0.5], ["Co", "2i", 0.2492, 0.2398, 0.2503], ["Cl", "2i", 0.1085, 0.7941, 0.6797], ["Cl", "2i", 0.2015, 0.5729, 0.3181], ["Cl", "2i", 0.3482, 0.2999, 0.0013], ["Cl", "2i", 0.4302, 0.1139, 0.665]], "relaxed_in": "r²SCAN+U+rVV10 (U = 2.3 eV on Co)", "starting_structure": "a calculated one from the Alexandria database"}, "values": {"sites": {"K": {"Vzz_1e21_V_per_m2": -0.41, "asymmetry": 0.81, "isotope": "39K", "quadrupole_coupling_size_MHz": 0.602, "highest_NQR_line_MHz": 0.332}, "Hg": {"Vzz_1e21_V_per_m2": 8.56, "asymmetry": 0.59, "Vzz_axis": "towards a neighbouring Cl", "isotope": "201Hg", "quadrupole_coupling_size_MHz": 80.1, "highest_NQR_line_MHz": 42.3}, "Co": {"Vzz_1e21_V_per_m2": -4.82, "asymmetry": 0.13, "isotope": "59Co", "quadrupole_coupling_size_MHz": 48.9, "highest_NQR_line_MHz": 10.5}, "Cl1": {"Vzz_1e21_V_per_m2": 9.65, "asymmetry": 0.96, "isotope": "35Cl", "quadrupole_coupling_size_MHz": 19.1, "highest_NQR_line_MHz": 10.9}, "Cl2": {"Vzz_1e21_V_per_m2": 10.6, "asymmetry": 0.83, "isotope": "35Cl", "quadrupole_coupling_size_MHz": 21.0, "highest_NQR_line_MHz": 11.7}, "Cl3": {"Vzz_1e21_V_per_m2": -7.73, "asymmetry": 0.41, "isotope": "35Cl", "quadrupole_coupling_size_MHz": 15.3, "highest_NQR_line_MHz": 7.84}, "Cl4": {"Vzz_1e21_V_per_m2": 12.2, "asymmetry": 0.86, "isotope": "35Cl", "quadrupole_coupling_size_MHz": 24.0, "highest_NQR_line_MHz": 13.4}}}, "ground_state": {"method": "r²SCAN+U+rVV10", "program": "dft", "energy_above_hull_meV_per_atom": 104, "magnetic_order": "antiferromagnetic", "kind_of_order_is_decided_in_this_method": false}, "notes_on_the_results": {"notes": ["Where the asymmetry is near 1, Vzz's sign and axis say little.", "The remaining notes are on the crystal's structure and ground state.", "The crystal's relaxation began in space group R-3 with 12 atoms in the primitive cell, and didn't keep that symmetry.", "The magnetic order is undecided, since the lowest states are too close to rank with confidence.", "The electrons with a U may settle in several states, and this is the lowest that a search found in this cell."]}, "run_times": {"this_property": ["r²SCAN+U+rVV10 single point with electric field gradients (24 atoms, 350 k-points, spin-polarised): 5.4 min on 16 vCPUs (Intel Xeon).", "r²SCAN+U+rVV10 single point with electric field gradients on a coarser k-mesh as a check (24 atoms, 160 k-points, spin-polarised): 6.1 min on 16 vCPUs (Intel Xeon).", "Together these used 3.1 vCPU-hours."]}}